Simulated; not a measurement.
{"formula": "SrTiO3", "space_group": "P4mm", "property": "doping limits", "method": {"name": "r²SCAN supercells of the charged native defects, at one k-point, corrected for their size, and set against HSE06's band edges", "program": "VASP 6.6.1, with our DFT code for the band edges and the permittivity, and pydefect 0.10.1 for the correction", "known_error": "Where two crystals' limits differed by 0.75 eV or more, the one with the lower value had reached the higher measured carrier density in 26 of 26 p-type pairs, mostly against three oxides, and 36 of 47 n-type ones, and in wide gaps the limits can be too hopeful by 0.7 eV or more."}, "notes": ["A limit is the Fermi level at which the first of these native defects costs nothing, and says nothing of whether a dopant dissolves or is shallow.", "Aligned by the mean electrostatic potential, HSE06's valence-band top lies 0.70 eV below r²SCAN's, and its conduction-band bottom 0.41 eV above r²SCAN's, whose gap is 2.25 eV with the supercell's settings. HSE06 can make a gap this wide too narrow, and both limits too hopeful. In our tests the limits were up to 0.7 eV too hopeful in main-group oxides and nitrides, and the gaps fell shortest in salts, while those of titanates and a tantalate were about right. The chemical potentials are bounded by the crystal's competing phases, calculated in our DFT code with r²SCAN at 0 K, and by O₂ at 1000 K and 1 bar, with free energies from CODATA and the NIST-JANAF tables. Any lower form of its own formula is ignored.", "The remaining notes are on the crystal's structure and ground state.", "The gap in r²SCAN is typically 20 to 30% too narrow, by our tests."], "caution": "Some of these results are doubtful; see the notes after them.", "values": {"host_band_gap_eV": 3.36, "p_type_limit_above_valence_band_eV": 1.01, "n_type_limit_below_conduction_band_eV": -1.2, "growth_for_these_limits": "the best for each doping"}, "structure": {"cell": {"a": 3.904, "c": 3.922}, "sites": [["Sr", "1a", 0, 0, 0], ["Ti", "1b", 0.5, 0.5, 0.4965], ["O", "1b", 0.5, 0.5, 0.0161], ["O", "2c", 0.5, 0, 0.516]], "relaxed_in": "r²SCAN", "starting_structure": "a calculated one from the Open Quantum Materials Database"}, "ground_state": {"method": "r²SCAN", "program": "our DFT code", "energy_above_hull_meV_per_atom": 0, "magnetic_order": "none"}, "notes_on_the_results": {"notes": ["By its imaginary polar vibration the perfect crystal would distort at 0 K, and these numbers are for the undistorted form.", "The limits are from vacancies of Sr, Ti and O; interstitial Sr, Ti and O; the antisites O on Sr, O on Ti, Sr on O, Ti on O, Ti on Sr and Sr on Ti. Net charges are in brackets, with any spin. With its electrons paired, each is taken at its usual charges, or, if it has none, at growing charges of both signs, up to one that is too great for it, and beyond 4 only as far as its ions' full charges lead. Unpaired electrons are tried where one of those states has a level for them. A listed state needn't be the defect's stable one anywhere in the gap, and at a high charge may include carriers that the host traps beside it. The supercell has 60 atoms, and its images lie 9.6 Å apart. There, at one mean-value k-point, away from Γ, VASP relaxed 57 defect structures with PBEsol, and then, with r²SCAN, each defect's best at each charge that it held. A relaxation stops, often at its first step in the second functional, once it is predicted to gain under 4 meV more in the first or 8 meV in the second, and that gain is counted. One that runs out of steps may have up to 50 meV left. The size correction (after Kumagai and Oba) uses a static permittivity taken as 109 to over 200 by axis. In our DFT code's perturbation theory with r²SCAN a polar vibration is imaginary, at 51i cm⁻¹, so the crystal has no static permittivity of its own, and that vibration is taken as real and very soft.", "p-type limit: 1.01 eV, counted from the valence-band top into the gap. With the Fermi level there, the O vacancy (2+) costs nothing. This is in the growth that favours p-type doping most, with chemical potentials, counted from the elements at 0 K, of −5.11 eV for Sr, −8.85 eV for Ti and −1.10 eV for O, in equilibrium with O₂ gas at 1000 K and 1 bar and solid Sr₄Ti₃O₁₀ from the Materials Project.", "In that growth, with the Fermi level at the valence-band top, the formation energies, in the order in which the donors would pin it, are −2.03 eV for the O vacancy (2+), −2.10 eV for Ti on O (6+), 0.57 eV for interstitial Ti (4+), 1.30 eV for Ti on O (5+, spin 1/2), 1.16 eV for Sr on O (4+), 0.79 eV for Ti on Sr (2+), 4.72 eV for Ti on O (4+), 4.37 eV for interstitial Sr (2+), 7.78 eV for Ti on O (3+, spin 1/2), 3.54 eV for Ti on Sr (+, spin 1/2) and 11.20 eV for Ti on O (2+). Around the O vacancy (2+), its 2 nearest Ti (at first 1.88 to 2.04 Å away) move about 0.15 Å outwards.", "n-type limit: −1.20 eV, counted from the conduction-band bottom into the gap, and so inside the band. Only with the Fermi level there would the Ti vacancy (4−) cost nothing. This is in the growth that favours n-type doping most, with chemical potentials, counted from the elements at 0 K, of −0.82 eV for Sr, −0.28 eV for Ti and −5.39 eV for O, in equilibrium with solid Sr₄Ti₃O₁₀ from the Materials Project and solid Ti₂O from the Materials Project.", "In that growth, with the Fermi level at the conduction-band bottom, the formation energies, in the order in which the acceptors would pin it, are 4.79 eV for the Ti vacancy (4−), 3.10 eV for the Sr vacancy (2−), 7.34 eV for O on Sr (4−), 4.30 eV for Sr on Ti (2−), 4.44 eV for interstitial O (2−), 11.23 eV for O on Ti (4−), 8.94 eV for O on Sr (3−, spin 1/2), 13.59 eV for O on Ti (3−, spin 1/2), 9.92 eV for O on Sr (2−), 6.06 eV for interstitial O (−, spin 1/2), 15.61 eV for O on Ti (2−) and 17.88 eV for O on Ti (−, spin 1/2). For O on Ti (6−) there is only a rough estimate from PBEsol, by which it would pin the Fermi level later. Around the Ti vacancy (4−), its 6 nearest O (at first 1.88 to 2.04 Å away) move about 0.15 Å outwards.", "O on Sr (2+), O on Sr (+), O on Ti (2+) and O on Ti (+) are left out, since each doesn't hold that charge here, and takes electrons from the valence band or from distant atoms. Sr on O (2+), Sr on O (2−), Sr on O (−), Ti on O (2−) and Ti on O (−) are left out, since each doesn't hold that charge here, and gives electrons to the conduction band or to distant atoms. Whether a defect holds a charge was tested only in PBEsol or r²SCAN, so a state that is left out might be held with the Fermi level between r²SCAN's band edge and HSE06's. The n-type limit lies beyond r²SCAN's own band edge, so such a state could pin the Fermi level sooner. Far inside a band, a charge state that wasn't calculated can form first. So may one that the defect doesn't hold at the band's edge. Such a limit can therefore be too hopeful, by up to about 1 eV."]}, "run_times": {"this_property": ["Our DFT code, r²SCAN single point, 2 runs (5 atoms): 5 s (128 k-points) and 13 s (588 k-points) on 4 vCPUs.", "Our DFT code, HSE06 single point with band energies (5 atoms, 128 k-points, bands at 2 k-points): 11 s on 16 vCPUs (AMD EPYC).", "Our DFT code, r²SCAN single point with band energies (5 atoms, 384 k-points, bands at 4 k-points): 6 s on 4 vCPUs (AMD EPYC).", "Our DFT code, r²SCAN DFPT Γ-point phonons, permittivity and Born charges with their ground state (5 atoms, 250 k-points, further k-points of its own for the field's response): 21 s on 4 vCPUs (AMD EPYC).", "pydefect, finite-size charge corrections, 80 runs: 2 to 4 s each on 4 vCPUs, summing to 3.5 min.", "Its runs, timed or not, include those on the perfect crystal, and any on an element, but not those behind its hull of competing phases."]}}